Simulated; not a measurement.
{"formula": "AgIn(SeO4)2", "space_group": "C2/m", "property": "shifts of the vibrations at Γ with pressure", "method": {"name": "harmonic modes at Γ, from force constants by perturbation theory in r²SCAN, in cells with 2% less and more volume, with the shape and atoms relaxed", "program": "The DFT code, with our own scripts for the modes and their slopes", "known_error": "In our tests on 14 insulators without moments, half of 62 measured slopes, all under 10 cm⁻¹ per GPa, were met within 0.4, and nine in ten within 1.1."}, "notes": ["A Grüneisen parameter is −d ln ν/d ln V, and a slope is that times the frequency over the bulk modulus, both at zero pressure and 0 K.", "Under 50 cm⁻¹ neither a Grüneisen parameter nor a slope counts as a value, since a small error in the forces can change them much.", "In our tests, two codes' Grüneisen parameters differed by up to 0.15 for lines above 170 cm⁻¹, and mostly by up to 0.4 for those from 90 to 150, and none under 90 was compared. For a line near 90 cm⁻¹ that pressure softens fast, they were −5.9 and −4.4.", "Polar modes are taken at their transverse frequencies.", "The cell's angles change too, so the axes' changes needn't add up to the volume's.", "The remaining notes are on the crystal's structure and ground state.", "r²SCAN puts Cu's and Ag's filled d levels too high, so such a compound's gap is typically 0.8 to 1.5 eV too narrow, and can close."], "structure": {"cell": {"a": 8.428, "b": 5.609, "c": 7.409, "beta": 89.22}, "sites": [["Ag", "2a", 0, 0, 0], ["In", "2c", 0, 0, 0.5], ["Se", "4i", 0.3625, 0, 0.2715], ["O", "4i", 0.2494, 0, 0.4555], ["O", "4i", 0.273, 0, 0.0809], ["O", "8j", 0.021, 0.2602, 0.715]], "relaxed_in": "r²SCAN", "starting_structure": "a calculated one, made by putting other elements into a structure from the Materials Project or the Crystallography Open Database and relaxing it with the learned potential PET-OMat"}, "values": {"highest_mode_slope_cm-1_per_GPa": 6.7, "highest_mode_gruneisen_parameter": 0.2, "least_gruneisen_parameter_of_modes_from_50_cm-1": -2.2, "modes": [{"frequency_cm-1": 41, "symmetry": "Au", "allowed_in": "infrared", "gruneisen_parameter": null, "slope_cm-1_per_GPa": null, "kinetic_energy_and_motion": "Ag 70%, O 18%"}, {"frequency_cm-1": 76, "symmetry": "Bu", "allowed_in": "infrared", "gruneisen_parameter": -2.2, "slope_cm-1_per_GPa": -5.9, "kinetic_energy_and_motion": "Ag 70%, In 18%"}, {"frequency_cm-1": 81, "symmetry": "Au", "allowed_in": "infrared", "gruneisen_parameter": 0.2, "slope_cm-1_per_GPa": 0.6, "kinetic_energy_and_motion": "O 75%, In 20%; turns SeO₄ groups"}, {"frequency_cm-1": 87, "symmetry": "Bg", "allowed_in": "Raman", "gruneisen_parameter": 2.5, "slope_cm-1_per_GPa": 7.4, "kinetic_energy_and_motion": "O 98%; turns SeO₄ groups"}, {"frequency_cm-1": 96, "symmetry": "Bu", "allowed_in": "infrared", "gruneisen_parameter": 3.5, "slope_cm-1_per_GPa": 11.5, "kinetic_energy_and_motion": "Ag 60%, O 22%"}, {"frequency_cm-1": 96, "symmetry": "Ag", "allowed_in": "Raman", "gruneisen_parameter": 0.2, "slope_cm-1_per_GPa": 0.8, "kinetic_energy_and_motion": "O 53%, Se 47%; shifts SeO₄ groups"}, {"frequency_cm-1": 128, "symmetry": "Au", "allowed_in": "infrared", "gruneisen_parameter": 1.5, "slope_cm-1_per_GPa": 6.7, "kinetic_energy_and_motion": "O 82%; turns SeO₄ groups"}, {"frequency_cm-1": 131, "symmetry": "Ag", "allowed_in": "Raman", "gruneisen_parameter": -0.1, "slope_cm-1_per_GPa": -0.6, "kinetic_energy_and_motion": "Se 56%, O 44%; shifts SeO₄ groups"}, {"frequency_cm-1": 139, "symmetry": "Bg", "allowed_in": "Raman", "gruneisen_parameter": 0.9, "slope_cm-1_per_GPa": 4.5, "kinetic_energy_and_motion": "Se 51%, O 49%; shifts SeO₄ groups"}, {"frequency_cm-1": 162, "symmetry": "Bu", "allowed_in": "infrared", "gruneisen_parameter": 0.1, "slope_cm-1_per_GPa": 0.5, "kinetic_energy_and_motion": "In 42%, O 29%, Ag 23%"}, {"frequency_cm-1": 182, "symmetry": "Bu", "allowed_in": "infrared", "gruneisen_parameter": -0.5, "slope_cm-1_per_GPa": -3.1, "kinetic_energy_and_motion": "In 52%, O 27%, Se 18%"}, {"frequency_cm-1": 208, "symmetry": "Au", "allowed_in": "infrared", "gruneisen_parameter": 0.71, "slope_cm-1_per_GPa": 5.1, "kinetic_energy_and_motion": "O 64%, In 32%"}, {"frequency_cm-1": 226, "symmetry": "Bg", "allowed_in": "Raman", "gruneisen_parameter": 0.84, "slope_cm-1_per_GPa": 6.6, "kinetic_energy_and_motion": "O 100%; turns SeO₄ groups"}, {"frequency_cm-1": 268, "symmetry": "Ag", "allowed_in": "Raman", "gruneisen_parameter": 0.35, "slope_cm-1_per_GPa": 3.2, "kinetic_energy_and_motion": "O 79%, Se 21%; turns SeO₄ groups"}, {"frequency_cm-1": 287, "symmetry": "Bu", "allowed_in": "infrared", "gruneisen_parameter": 0.3, "slope_cm-1_per_GPa": 3.0, "kinetic_energy_and_motion": "O 57%, In 29%"}, {"frequency_cm-1": 320, "symmetry": "Ag", "allowed_in": "Raman", "gruneisen_parameter": 0.06, "slope_cm-1_per_GPa": 0.6, "kinetic_energy_and_motion": "O 97%; bends SeO₄ groups"}, {"frequency_cm-1": 326, "symmetry": "Bu", "allowed_in": "infrared", "gruneisen_parameter": 0.2, "slope_cm-1_per_GPa": 2.3, "kinetic_energy_and_motion": "O 88%; bends SeO₄ groups"}, {"frequency_cm-1": 354, "symmetry": "Au", "allowed_in": "infrared", "gruneisen_parameter": 0.26, "slope_cm-1_per_GPa": 3.2, "kinetic_energy_and_motion": "O 69%, Se 29%; bends SeO₄ groups"}, {"frequency_cm-1": 371, "symmetry": "Bg", "allowed_in": "Raman", "gruneisen_parameter": 0.09, "slope_cm-1_per_GPa": 1.1, "kinetic_energy_and_motion": "O 72%, Se 28%; bends SeO₄ groups"}, {"frequency_cm-1": 376, "symmetry": "Bg", "allowed_in": "Raman", "gruneisen_parameter": 0.43, "slope_cm-1_per_GPa": 5.6, "kinetic_energy_and_motion": "O 100%; bends SeO₄ groups"}, {"frequency_cm-1": 397, "symmetry": "Bu", "allowed_in": "infrared", "gruneisen_parameter": 0.31, "slope_cm-1_per_GPa": 4.2, "kinetic_energy_and_motion": "O 79%, Se 16%; bends SeO₄ groups"}, {"frequency_cm-1": 399, "symmetry": "Ag", "allowed_in": "Raman", "gruneisen_parameter": 0.24, "slope_cm-1_per_GPa": 3.4, "kinetic_energy_and_motion": "O 80%, Se 20%; bends SeO₄ groups"}, {"frequency_cm-1": 405, "symmetry": "Au", "allowed_in": "infrared", "gruneisen_parameter": 0.53, "slope_cm-1_per_GPa": 7.5, "kinetic_energy_and_motion": "O 86%; bends SeO₄ groups"}, {"frequency_cm-1": 474, "symmetry": "Bu", "allowed_in": "infrared", "gruneisen_parameter": 0.23, "slope_cm-1_per_GPa": 3.7, "kinetic_energy_and_motion": "O 76%, Se 18%; bends SeO₄ groups"}, {"frequency_cm-1": 491, "symmetry": "Ag", "allowed_in": "Raman", "gruneisen_parameter": 0.37, "slope_cm-1_per_GPa": 6.3, "kinetic_energy_and_motion": "O 87%; bends SeO₄ groups"}, {"frequency_cm-1": 763, "symmetry": "Bg", "allowed_in": "Raman", "gruneisen_parameter": 0.15, "slope_cm-1_per_GPa": 4.1, "kinetic_energy_and_motion": "O 81%, Se 19%; stretches Se–O antisymmetrically"}, {"frequency_cm-1": 784, "symmetry": "Au", "allowed_in": "infrared", "gruneisen_parameter": 0.12, "slope_cm-1_per_GPa": 3.4, "kinetic_energy_and_motion": "O 81%, Se 19%; stretches Se–O antisymmetrically"}, {"frequency_cm-1": 796, "symmetry": "Ag", "allowed_in": "Raman", "gruneisen_parameter": 0.06, "slope_cm-1_per_GPa": 1.6, "kinetic_energy_and_motion": "O 83%, Se 17%; stretches Se–O antisymmetrically"}, {"frequency_cm-1": 811, "symmetry": "Bu", "allowed_in": "infrared", "gruneisen_parameter": 0.1, "slope_cm-1_per_GPa": 2.9, "kinetic_energy_and_motion": "O 88%; stretches Se–O"}, {"frequency_cm-1": 858, "symmetry": "Bu", "allowed_in": "infrared", "gruneisen_parameter": 0.04, "slope_cm-1_per_GPa": 1.1, "kinetic_energy_and_motion": "O 92%; stretches Se–O"}, {"frequency_cm-1": 865, "symmetry": "Ag", "allowed_in": "Raman", "gruneisen_parameter": 0.08, "slope_cm-1_per_GPa": 2.3, "kinetic_energy_and_motion": "O 98%; stretches Se–O"}, {"frequency_cm-1": 927, "symmetry": "Bu", "allowed_in": "infrared", "gruneisen_parameter": 0.2, "slope_cm-1_per_GPa": 6.4, "kinetic_energy_and_motion": "O 81%, Se 19%; stretches Se–O antisymmetrically"}, {"frequency_cm-1": 952, "symmetry": "Ag", "allowed_in": "Raman", "gruneisen_parameter": 0.2, "slope_cm-1_per_GPa": 6.7, "kinetic_energy_and_motion": "O 78%, Se 22%; stretches Se–O antisymmetrically"}], "bulk_modulus_GPa": 29, "percent_change_of_axes_for_1_percent_of_volume": {"a": 0.47, "b": 0.04, "c": 0.47}}, "ground_state": {"method": "r²SCAN", "program": "dft", "energy_above_hull_meV_per_atom": 1, "magnetic_order": "none"}, "notes_on_the_results": {"notes": ["A separate calculation of its harmonic spectrum, by frozen waves, found no imaginary mode at its own wavevectors."]}, "run_times": {"this_property": ["r²SCAN relaxation in a fixed cell, 7 runs (12 atoms, 240 k-points): from 12 s (2 steps) to 24 s (7 steps) on 16 vCPUs (AMD EPYC), summing to 2.1 min.", "r²SCAN DFPT Γ-point phonons with their ground state, 3 runs (12 atoms, 96 k-points): 33 to 64 s each on 16 vCPUs (Intel Xeon), summing to 2.2 min.", "Together these used 69 vCPU-minutes."]}}